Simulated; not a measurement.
{"formula": "Y4Cu2AuSb8", "space_group": "I-42m", "property": "electric field gradients and quadrupole couplings", "method": {"name": "r²SCAN", "program": "dft", "known_error": "These runs use's own PAW data, which differ from the ground state's."}, "notes": ["The gradients are for atoms at rest. Vzz is the tensor's principal value of largest size. A coupling is the size of eQVzz/h, for the isotope's tabulated quadrupole moment Q (Stone, IAEA, INDC(NDS)-0833, 2021). A site's number counts its element's sites in the structure's order.", "Spin–orbit coupling is left out, which can move the gradients at and beside Au and Sb. In our tests it moved some heavy elements' by next to nothing, and Bi's in Bi₂Se₃ by over half."], "caution": "Some of these results are doubtful; see the notes after them.", "values": {"sites": {"Y": {"Vzz_1e21_V_per_m2": -0.87, "asymmetry": 0.45}, "Cu": {"Vzz_1e21_V_per_m2": -1.12, "asymmetry": 0.32, "isotope": "63Cu", "quadrupole_coupling_size_MHz": 5.93, "highest_NQR_line_MHz": 3.01}, "Au": {"Vzz_1e21_V_per_m2": -2.49, "asymmetry": 0.0, "Vzz_axis": "along c", "isotope": "197Au", "quadrupole_coupling_size_MHz": 32.9, "highest_NQR_line_MHz": 16.5}, "Sb1": {"Vzz_1e21_V_per_m2": -35.0, "asymmetry": 0.0, "isotope": "121Sb", "quadrupole_coupling_size_MHz": 459, "highest_NQR_line_MHz": 138}, "Sb2": {"Vzz_1e21_V_per_m2": -35.0, "asymmetry": 0.08, "isotope": "121Sb", "quadrupole_coupling_size_MHz": 460, "highest_NQR_line_MHz": 138}, "Sb3": {"Vzz_1e21_V_per_m2": 14.8, "asymmetry": 0.09, "isotope": "121Sb", "quadrupole_coupling_size_MHz": 194, "highest_NQR_line_MHz": 58.2}}}, "structure": {"cell": {"a": 6.107, "c": 19.701}, "sites": [["Y", "8i", 0.2413, 0.2413, 0.1243], ["Cu", "4c", 0, 0.5, 0], ["Au", "2a", 0, 0, 0], ["Sb", "4d", 0, 0.5, 0.25], ["Sb", "4e", 0, 0, 0.2505], ["Sb", "8i", 0.2339, 0.2339, 0.4226]], "relaxed_in": "r²SCAN", "starting_structure": "a calculated one, made by putting other elements into a structure from the Materials Project or the Crystallography Open Database and relaxing it with the learned potential PET-OMat"}, "ground_state": {"method": "r²SCAN", "program": "dft", "energy_above_hull_meV_per_atom": 37, "magnetic_order": "none"}, "notes_on_the_results": {"notes": ["At Au, a coarser mesh of k-points changes the gradient by 14%.", "By Löwdin's projections in the DFT code, Au's d orbitals hold 9.66 electrons, and dxy + dx²−y² − (dxz + dyz)/2 − dz² is +0.01, with z along the axis of Vzz. These counts move charge from anions to cations, so they compare only between sites with like neighbours, and to about 0.03 electron. A positive imbalance makes Vzz more positive, but uneven p orbitals, which aren't counted, often outweigh it.", "The gradient at Au is less sure than the known error says. Those of linear gold(I) were 11 to 38% too small, and those of square-planar gold(III) up to 1.9 mm/s off, most of all where the measured one is near zero.", "At Y, Cu, Sb1, Sb2 and Sb3, a coarser mesh of k-points may change the gradient by up to a quarter, or by 0.04 × 10²¹ V/m² where it is small."]}, "run_times": {"this_property": ["r²SCAN single point with electric field gradients (15 atoms, 512 k-points): 3.2 min on 4 vCPUs (Intel Xeon).", "r²SCAN single point with electric field gradients on a coarser k-mesh as a check (15 atoms, 243 k-points): 74 s on 4 vCPUs (Intel Xeon).", "r²SCAN single point (15 atoms, 243 k-points): 95 s on 4 vCPUs (Intel Xeon).", "Together these used 24 vCPU-minutes."]}}